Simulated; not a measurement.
{"step": "WCl2* + H* → WCl* + HCl*", "face": "tetragonal WSi₂(112)", "about": "Part of a network of reactions for the thermal atomic layer deposition of WSi2 on itself. The slab was cut from the crystal at rev-vdW-DF2's lattice (a = 3.226, c = 7.858 Å), and is 8.4 Å thick, with its lowest 57% of atoms held and Si outermost. In rev-vdW-DF2 it had the lowest surface energy of 19 endings of 9 low-index faces that aren't polar, each in its smallest cell, at chemical potentials midway between those of the film's equilibria with its two neighbouring solids. In rev-vdW-DF2's tests of this slab with Cl, CO and an adatom, a finer k-mesh than the energies' moved an energy of adsorption by up to 0.005 eV (0.3%), a wider cell (where the site was the same) by 0.04 eV (2.4%), and more held layers by 0.09 eV (5.5%), where the percentages are of those energies' mean size. Its outer atoms shift off their symmetric places, in patterns that lie within 0.02 eV a cell of one another. The film is taken to be this form of the crystal, though it may grow in another, or be amorphous.", "method": "Plane-wave PAW DFT in our DFT code. rev-vdW-DF2 made the structures and vibrations, from starts that learned potentials proposed, and r²SCAN+rVV10, optB88-vdW and RPBE are single points on those structures. optB88-vdW is close kin to rev-vdW-DF2, so their agreement shows little, and RPBE has no dispersion, so it binds large fragments too weakly. A star marks what is adsorbed. Each fragment is alone in its cell on a clean face, where a film that grows is crowded and rough. Energies are electronic, with no zero-point energy unless they say so. The slab is W24Si60, with its lowest 48 atoms held, in a cell of 1.24 nm² by 25 Å, with a dipole correction. Its k-mesh is 2×2 shifted for structures and 3×3 for energies, which are extrapolated from a Gaussian smearing of 0.2 eV. Each energy had a search for lower electronic states. rev-vdW-DF2's also tested for a magnet, and the other methods have spin only where it found one. Wavenumbers are with the slab held still, so by the reduced mass the stretch of a bond to one of its atoms is too low, by up to about half where that atom is much the lighter. Reactants and products are each at their lowest found, and apart, from runs that aren't among those timed here. Atoms count as bonded within 1.22 times the sum of their covalent radii plus 0.1 Å, and hollows of different stacking aren't told apart.", "search": "The learned potential PET-MAD began 18 scans and 40 guesses with the bonds half made, and refined the lowest, which it also tried at 24 other places. Another learned potential climbed from 32 copies of the lowest tops. DFT tried 4 of the lowest paths, and a lower one may exist. Moves between sites and conformers are taken to be faster than the step. One calculator jumped between all these structures, which is the likely cause of any warning on its trajectory's energy.", "known_errors": ["Against 15 barriers of small molecules on Ru, Rh, Ir and NiAl, derived from measurements (three are those of functionals that match molecular beams, one of them RPBE), the mean absolute error was 0.41 eV (46% of the mean size) in rev-vdW-DF2, 0.50 (55%) in r²SCAN+rVV10, 0.35 (39%) in optB88-vdW and 0.16 (18%) in RPBE. On average rev-vdW-DF2 put the 7 from the gas 0.56 eV (77%) too low, the 5 splittings on the surface 0.29 eV (31%) too low and the 3 recombinations 0.28 eV (22%) too high. In rev-vdW-DF2, 29 differences between them of over 0.2 eV (0.87 on average) were 58% off, and 86% had the right sign. So rev-vdW-DF2 missed our pass mark (0.2 eV and 25%, with differences under 50% off and 85% right in sign). RPBE met it. Trends between faces are barely tested. No measured case had a halogen, a precursor or a large ligand, or was on Mo or a silicide.", "In all 26 whole reactions that were checked against tabulated enthalpies (of metal halides, carbonyls and RuO₄), all four methods put the way from the gaseous precursor to the film too far uphill, by a mean 1.6 to 1.9 eV a molecule (47% to 57% of the mean size). Their spread doesn't show this error, and how it's shared among the steps is unknown.", "A random 162 steps were searched again on PET-MAD alone, about three times as hard and from another seed. In rev-vdW-DF2 its top was over 0.1 eV lower (about 14% of a typical barrier) in 24, and that much higher in 11. Only 10 of the lower ones were converged saddles that lead to the products, and those were at most 0.5 eV lower.", "As a test of the program alone, VASP made r²SCAN+rVV10 single points on the same structures for 1099 steps of smaller fragments without spin. Its barriers differed from our DFT code's by a mean 0.004 eV (0.6% of their mean size), and by at most 0.03."], "outcome": "The top is a saddle that was converged on DFT's forces, with a negative curvature along its mode. DFT relaxations from its two sides gave the structures before and after it. Those could stop at 0.05 eV/Å, so either may be a shelf and no true minimum.", "top_above_the_reactants_eV": {"rev-vdW-DF2": 1.68, "r²SCAN+rVV10": 1.88, "optB88-vdW": 1.69, "RPBE": 1.59, "range": "0.29 eV, 17% of their mean size (0.20 eV without RPBE)"}, "reaction_energy_eV": {"rev-vdW-DF2": 1.46, "r²SCAN+rVV10": 1.66, "optB88-vdW": 1.47, "RPBE": 1.28, "range": "0.38 eV, 26% of their mean size (0.20 eV without RPBE)", "signs": "agree"}, "rates": {"about": "By transition-state theory, at kT/h over the highest in free energy of the top and the two sides, with no tunnelling, diffusion or count of equivalent paths. Where two fragments meet, a constant is per site, and is to be multiplied by both coverages. The adsorbate's atoms vibrate harmonically on a rigid slab, with imaginary modes and those under 50 cm⁻¹ raised to that, which understates the entropy of what is loosely bound.", "°C": [200, 300, 400], "forward": {"rev-vdW-DF2_zero_point_change_to_the_top_eV": -0.03, "rev-vdW-DF2_prefactor_over_the_top_at_300_°C_per_s": "1.0e+13", "log10_rate_constant_per_s": {"rev-vdW-DF2": [-4.6, -1.5, 0.7], "r²SCAN+rVV10": [-6.8, -3.3, -0.8], "optB88-vdW": [-4.7, -1.6, 0.6], "RPBE": [-3.6, -0.7, 1.4], "range": [3.2, 2.6, 2.2], "range_without_RPBE": [2.2, 1.8, 1.5]}}, "backward": {"rev-vdW-DF2_zero_point_change_to_the_top_eV": -0.01, "rev-vdW-DF2_prefactor_over_the_top_at_300_°C_per_s": "3.3e+11", "log10_rate_constant_per_s": {"rev-vdW-DF2": [9.3, 9.7, 10.0], "r²SCAN+rVV10": [9.3, 9.7, 9.9], "optB88-vdW": [9.3, 9.7, 9.9], "RPBE": [8.4, 8.9, 9.3], "range": [0.9, 0.8, 0.7], "range_without_RPBE": [0.0, 0.0, 0.1]}}}, "in_rev-vdW-DF2": {"apart": {"WCl2*": "W to 5 Si and 2 W; Cl to 1 Si", "H*": "H to 1 Si", "WCl*": "W to 5 Si and 2 W", "HCl*": "no bond to the slab"}, "along_the_path": {"before": {"eV_against_the_top_on_the_structures_mesh": -1.18, "parting_W1–Cl3_Å": 2.4, "forming_Cl3–H4_Å": 3.26, "bonded": "W to 5 Si and 2 W; H to 1 Si"}, "top": {"eV_against_the_top_on_the_structures_mesh": 0.0, "parting_W1–Cl3_Å": 3.29, "forming_Cl3–H4_Å": 1.35, "bonded": "W to 5 Si and 2 W"}, "after": {"eV_against_the_top_on_the_structures_mesh": -0.2, "parting_W1–Cl3_Å": 5.88, "forming_Cl3–H4_Å": 1.31, "bonded": "W to 5 Si and 2 W"}}, "at_the_top": {"bonds_to_the_slab_Å": {"W1–Si(s)": [2.5, 2.51, 2.53, 2.56, 2.58], "W1–W(s)": [3.25, 3.25]}, "own_bonds_Å": {"W1–Cl2": 2.31, "Cl3–H4": 1.35}, "bader_charge_e": -0.11, "bader_charges_e": {"W1": 0.51, "Cl2": -0.53, "Cl3": -0.33, "H4": 0.24}, "work_function_eV": {"clean": 4.63, "with_it": 5.04}, "d_band_centre_of_the_bonded_atoms_when_clean_eV": -0.31, "largest_move_of_a_slab_atom_Å": 0.28, "wavenumbers_cm-1": "47i 27 58 84 116 125 136 159 345 390 481 2026", "structure_Å": "W1 0.00 0.00 0.76; Cl2 -0.80 -0.48 2.87; Cl3 2.23 1.01 2.95; H4 3.25 1.00 2.07; Si(s) 0.04 0.05 -1.82; W(s) -0.73 2.49 -1.19; W(s) 2.49 -0.72 -1.19; Si(s) -1.57 -1.58 -0.50; Si(s) 1.63 1.59 -0.35; Si(s) -2.23 0.84 0.00; Si(s) 0.86 -2.25 0.04"}}, "run_times": ["a search for a fragment's poses with the learned potential PET-MAD (87 atoms): 384 s on 16 vCPUs (AMD EPYC).", "a search for a step's saddles with the learned potential PET-MAD (88 atoms): 2,194 s on 16 vCPUs (AMD EPYC).", "rev-vdW-DF2 search for a saddle and its ends in our DFT code, with the learned potential PET-MAD choosing the steps, 2 runs (88 atoms): 383 to 857 s each on 16 vCPUs (AMD EPYC).", "rev-vdW-DF2 relaxation of a slab in our DFT code (84 atoms): 26 s on 16 vCPUs (AMD EPYC).", "rev-vdW-DF2 single point on a slab in our DFT code, with a search for lower electronic states, 3 runs (84 to 88 atoms): 16 to 309 s each on 16 vCPUs (AMD EPYC).", "r²SCAN+rVV10 single point on a slab in our DFT code, with a search for lower electronic states, 2 runs (84 to 88 atoms): 82 to 141 s each on 16 vCPUs (AMD EPYC).", "optB88-vdW single point on a slab in our DFT code, with a search for lower electronic states, 2 runs (84 to 88 atoms): 29 to 41 s each on 16 vCPUs (AMD EPYC).", "RPBE single point on a slab in our DFT code, with a search for lower electronic states, 2 runs (84 to 88 atoms): 19 to 39 s each on 16 vCPUs (AMD EPYC).", "searches for saddles and their ends with a learned potential, and not DFT (88 atoms): 40 s on one shared H100.", "rev-vdW-DF2 force constants of an adsorbate by finite differences in our DFT code (88 atoms): 240 s on 16 vCPUs (AMD EPYC)."]}